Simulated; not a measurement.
{"formula": "BaW4O12", "space_group": "Im-3m", "property": "relaxed structure and formation energy", "method": {"name": "r²SCAN+U (U = 3 eV on W)", "program": "dft", "known_error": "On oxides and halides with a U in our tests, it missed measured formation enthalpies by 0.03 eV per atom and volumes by 1% on average."}, "notes": ["A learned potential took the relaxation's first steps, and DFT finished it. No distortion of lower symmetry was looked for, except any that an order of spins or orbitals brings, so the crystal may be unstable against one.", "The values with spin–orbit coupling rest on a further run, with no atom moved and the spins started along c. All the others leave it out.", "The hull is built from a list of measured and predicted phases of these elements, in the same method. Most of those were relaxed by a learned potential and then loosely by DFT, which in a few left the potential's cell as it was.", "The energies of the metals with a U, and of O₂, F₂ and Cl₂, each have a shift that is fitted to measured formation enthalpies.", "The states at the Fermi level are averaged over about 0.1 eV.", "The formation energy is relative to bcc Ba, W's fitted energy and O₂'s fitted energy.", "Our list of phases has no other structure of this formula, so none was compared.", "The formation energy isn't corrected for spin–orbit coupling.", "r²SCAN+U can choose the wrong magnetic order, or give one to a crystal that really has none."], "caution": "Some of these results are doubtful; see the notes after them.", "values": {"formation_energy_eV_per_atom": -2.324, "energy_above_hull_meV_per_atom": 67, "band_gap_eV": 0.0, "states_at_fermi_level_per_eV_per_atom": 0.17, "unenhanced_sommerfeld_coefficient_mJ_per_K2_per_mol_of_atoms": 0.39, "density_g_per_cm3": 7.65, "volume_Å3_per_atom": 13.59, "magnetic_order": "ferromagnetic", "kind_of_order_is_decided_in_this_method": false, "net_moment_μB_per_formula_unit": 0.39, "band_gap_with_spin_orbit_eV": 0.0, "states_at_fermi_level_with_spin_orbit_per_eV_per_atom": 0.16, "dimensions_of_bonding": 3, "is_polar": false, "nearest_neighbours_Å": {"W–O": 1.93, "Ba–O": 2.72}, "neighbours": {"Ba": "12 O at 2.72 Å [BaO₁₂ cuboctahedron]", "W": "6 O at 1.93 Å [WO₆ octahedron]", "O": "2 W at 1.93 Å (179° apart) and 1 Ba at 2.72 Å"}, "shortest_distances_of_other_pairs_Å": {"Ba–W": 3.35, "W–W": 3.87}, "lowest_mixture_of_other_formulas": [{"formula": "W17O47", "space_group": "P2/m", "share_of_atoms": 0.579, "formation_energy_eV_per_atom": -2.182, "structure_is_from": "the Materials Project"}, {"formula": "BaWO4", "space_group": "I4_1/a", "share_of_atoms": 0.353, "formation_energy_eV_per_atom": -2.812, "structure_is_from": "the Materials Project"}, {"formula": "WO2", "space_group": "P4_2/mnm", "share_of_atoms": 0.068, "formation_energy_eV_per_atom": -1.988, "structure_is_from": "the Materials Project"}], "energy_above_that_mixture_meV_per_atom": 67}, "structure": {"cell": {"a": 7.732}, "sites": [["Ba", "2a", 0, 0, 0], ["W", "8c", 0.25, 0.25, 0.25], ["O", "24h", 0, 0.2486, 0.2486]], "relaxed_in": "r²SCAN+U (U = 3 eV on W)", "before_relaxation": {"source": "a calculated one from the Alexandria database", "space_group": "Im-3m", "cell": {"a": 7.867}, "sites": [["Ba", "2a", 0, 0, 0], ["W", "8c", 0.25, 0.25, 0.25], ["O", "24h", 0, 0.2483, 0.2483]]}}, "notes_on_the_results": {"notes": ["One compound that might be among its lowest competing phases, W₈O₂₁ (from the Materials Project, space group Pbam, with 116 atoms in its primitive cell), went uncalculated, so the energy above the hull may be too low.", "Its moments are too faint for the states to be ranked, so the kind of order isn't decided.", "The relaxed crystal is itself among the listed phases, one from Alexandria.", "Occupations of the d shells' natural orbitals, out of 1 for each spin, with U = 3 eV on W: W, majority 0.44, 0.38 × 2, 0.36 × 2 and minority 0.39, 0.36 × 2, 0.34 × 2.", "Its Fermi level lies about 1.4 eV above a gap of about 0.8 eV, with 2 electrons between them for every 17 atoms.", "The crystal comes out as a metal with its U, which suits insulators: a U favours moments, and an order of charges or orbitals that would open a gap can be missed.", "The moments vanish in a run with spin–orbit coupling, so the magnetic order that is given may exist only without it."]}, "run_times": {"relaxation_and_ground_state": ["The learned potential PET-MAD, first guess at the structure, which DFT may not use (17 atoms): 15 s on 4 vCPUs (AMD EPYC).", "r²SCAN+U single point, 9 runs: from 8 s (17 atoms, 5×5×5 k-mesh, light settings) to 2.1 min (17 atoms, 108 k-points, spin-polarised, light settings) on 4 vCPUs (AMD EPYC), summing to 7.3 min.", "r²SCAN+U single point, 4 runs (spin-polarised): from 21 s (17 atoms, 5×5×5 k-mesh, light settings) to 37 s (17 atoms, 10×10×10 k-mesh) on 16 vCPUs (AMD EPYC), summing to 2.0 min.", "r²SCAN+U search for the lowest filling of the orbitals (17 atoms, 3×3×3 k-mesh, spin-polarised, light settings): 24 s on 4 vCPUs (AMD EPYC).", "r²SCAN+U relaxation (17 atoms, 6×6×6 k-mesh, spin-polarised, 4 steps): 31 s on 16 vCPUs (AMD EPYC).", "r²SCAN+U single point with band energies (17 atoms, 10×10×10 k-mesh, bands at 50 k-points, spin-polarised): 34 s on 16 vCPUs (AMD EPYC).", "r²SCAN+U single point with density of states, 2 runs (17 atoms, 5×5×5 k-mesh, 10×10×10 k-mesh for the density of states, spin-polarised): 15 to 34 s each on 16 vCPUs (AMD EPYC).", "r²SCAN+U+SOC single point with density of states (17 atoms, 5×5×5 k-mesh, 10×10×10 k-mesh for the density of states): 2.9 min on 16 vCPUs (AMD EPYC).", "Together these used 2.4 vCPU-hours."]}}